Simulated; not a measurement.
{"formula": "Na3Pr(BO3)2", "space_group": "P2_1/c", "property": "electric field gradients and quadrupole couplings", "method": {"name": "r²SCAN", "program": "our DFT code", "known_error": "In our tests on 74 crystals, 83 quadrupole couplings of various elements lay typically 10% from the measured ones, and within 25% four times in five, though small ones can be far off."}, "notes": ["The gradients are for atoms at rest. Vzz is the tensor's principal value of largest size. A coupling is the size of eQVzz/h, for the isotope's tabulated quadrupole moment Q (Stone, IAEA, INDC(NDS)-0833, 2021). A site's number counts its element's sites in the structure's order.", "Any hyperfine field from the 4f moments of Pr is left out.", "The remaining notes are on the crystal's structure and ground state.", "Pr is calculated as trivalent, with its 4f electrons held in the core, so their moment and levels are left out. Its PAW file is pslibrary's, regenerated with an added f projector that was set by agreement with VASP.", "Pr's filled 4f level can really lie above the anions' bands, and narrow the gap greatly.", "The gap in r²SCAN is usually too narrow, unless a real 4f level lies inside it."], "structure": {"cell": {"a": 6.667, "b": 8.786, "c": 12.099, "beta": 122.75}, "sites": [["Na", "4e", 0.0804, 0.1845, 0.1057], ["Na", "4e", 0.0799, 0.0617, 0.3889], ["Na", "4e", 0.3221, 0.7318, 0.842], ["Pr", "4e", 0.4854, 0.616, 0.6437], ["B", "4e", 0.0827, 0.1007, 0.8612], ["B", "4e", 0.3634, 0.5656, 0.1219], ["O", "4e", 0.1104, 0.6023, 0.6283], ["O", "4e", 0.1223, 0.2166, 0.798], ["O", "4e", 0.2448, 0.5206, 0.41], ["O", "4e", 0.2919, 0.083, 0.6146], ["O", "4e", 0.3082, 0.6497, 0.0133], ["O", "4e", 0.4881, 0.6348, 0.2456]], "relaxed_in": "r²SCAN", "starting_structure": "a measured one from the Crystallography Open Database"}, "values": {"sites": {"Na1": {"Vzz_1e21_V_per_m2": -0.63, "asymmetry": 0.37, "isotope": "23Na", "quadrupole_coupling_size_MHz": 1.58, "highest_NQR_line_MHz": 0.807}, "Na2": {"Vzz_1e21_V_per_m2": -1.96, "asymmetry": 0.61, "isotope": "23Na", "quadrupole_coupling_size_MHz": 4.94, "highest_NQR_line_MHz": 2.62}, "Na3": {"Vzz_1e21_V_per_m2": -1.73, "asymmetry": 0.12, "isotope": "23Na", "quadrupole_coupling_size_MHz": 4.34, "highest_NQR_line_MHz": 2.17}, "Pr": {"Vzz_1e21_V_per_m2": null}, "B1": {"Vzz_1e21_V_per_m2": 2.62, "asymmetry": 0.16, "Vzz_axis": "at 89° to its shortest bond (to O)", "isotope": "11B", "quadrupole_coupling_size_MHz": 2.57, "highest_NQR_line_MHz": 1.29}, "B2": {"Vzz_1e21_V_per_m2": 2.63, "asymmetry": 0.13, "Vzz_axis": "at 89° to its shortest bond (to O)", "isotope": "11B", "quadrupole_coupling_size_MHz": 2.58, "highest_NQR_line_MHz": 1.29}, "O1": {"Vzz_1e21_V_per_m2": -6.55, "asymmetry": 0.48, "isotope": "17O", "quadrupole_coupling_size_MHz": 4.06, "highest_NQR_line_MHz": 1.17}, "O2": {"Vzz_1e21_V_per_m2": -5.48, "asymmetry": 0.61, "isotope": "17O", "quadrupole_coupling_size_MHz": 3.39, "highest_NQR_line_MHz": 0.958}, "O3": {"Vzz_1e21_V_per_m2": -5.54, "asymmetry": 0.77, "isotope": "17O", "quadrupole_coupling_size_MHz": 3.43, "highest_NQR_line_MHz": 0.943}, "O4": {"Vzz_1e21_V_per_m2": -5.33, "asymmetry": 0.48, "isotope": "17O", "quadrupole_coupling_size_MHz": 3.3, "highest_NQR_line_MHz": 0.95}, "O5": {"Vzz_1e21_V_per_m2": -4.85, "asymmetry": 0.78, "isotope": "17O", "quadrupole_coupling_size_MHz": 3.0, "highest_NQR_line_MHz": 0.823}, "O6": {"Vzz_1e21_V_per_m2": 4.44, "asymmetry": 0.68, "isotope": "17O", "quadrupole_coupling_size_MHz": 2.75, "highest_NQR_line_MHz": 0.766}}}, "ground_state": {"method": "r²SCAN", "program": "our DFT code", "energy_above_hull_meV_per_atom": 0, "magnetic_order_without_4f_moments": "none"}, "notes_on_the_results": {"notes": ["In 10²¹ V/m², Vzz comes out as −4.85 (asymmetry 0.17) at Pr. That isn't given as a value, since the 4f electrons are frozen as a round shell, which leaves out their own gradient.", "By Löwdin's projections, B1's p orbital along the axis of Vzz holds 0.61 electrons, and the two across it 0.66 each on average; B2's p orbital along the axis of Vzz holds 0.60 electrons, and the two across it 0.65 each on average. These counts move charge from anions to cations, so they compare only between sites with like neighbours, and to about 0.03 electron. In our tests an imbalance of under 0.2 electron followed the gradient poorly."]}, "run_times": {"this_property": ["Our DFT code, r²SCAN single point with electric field gradients (48 atoms, 72 k-points): 23 s on 16 vCPUs (AMD EPYC).", "Our DFT code, r²SCAN single point (48 atoms, 72 k-points): 37 s on 16 vCPUs (AMD EPYC).", "Together these used 16 vCPU-minutes."]}}